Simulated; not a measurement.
{"formula": "Sc2Cu3", "space_group": "Cmce", "property": "relaxed structure and formation energy", "method": {"name": "r²SCAN", "program": "dft", "known_error": "On alloys and other crystals with few anions or none in our tests, it missed measured formation enthalpies by 0.05 eV per atom and volumes by 1.5% on average. Its competing phases and elements may have used any of our builds. Put on one zero, their energies agreed within 0.13 meV per atom in nine of ten, but about one magnetic run in fifty ended in another state."}, "notes": ["A learned potential took the relaxation's first steps, and DFT finished it. No distortion of lower symmetry was looked for, except any that an order of spins or orbitals brings, so the crystal may be unstable against one.", "The hull is built from a list of measured and predicted phases of these elements, in the same method. Most of those were relaxed by a learned potential and then loosely by DFT, which in a few left the potential's cell as it was.", "In our tests the cohesive energies of 22 transition metals missed by 0.4 eV per atom on average, and a compound carries its elements' errors in proportion.", "The states at the Fermi level are averaged over about 0.1 eV.", "A label such as Cu1 counts that element's sites, in the structure's order.", "The formation energy is relative to hcp Sc (ferromagnetic in r²SCAN, unlike the real metal; the moments lower that metal by about 40 meV per Sc atom) and fcc Cu.", "Our list of phases has no other structure of this formula, so none was compared."], "structure": {"cell": {"a": 4.979, "b": 8.741, "c": 7.487}, "sites": [["Sc", "8f", 0, 0.1584, 0.4034], ["Cu", "4a", 0, 0, 0], ["Cu", "8e", 0.25, 0.3998, 0.25]], "relaxed_in": "r²SCAN", "before_relaxation": {"source": "a calculated one from the Alexandria database", "space_group": "Cmce", "cell": {"a": 5.068, "b": 8.765, "c": 7.527}, "sites": [["Sc", "8f", 0, 0.1594, 0.4036], ["Cu", "4a", 0, 0, 0], ["Cu", "8e", 0.25, 0.4002, 0.25]]}}, "values": {"formation_energy_eV_per_atom": -0.192, "energy_above_hull_meV_per_atom": 63, "cohesive_energy_eV_per_atom": 4.14, "band_gap_eV": 0.0, "states_at_fermi_level_per_eV_per_atom": 0.9, "unenhanced_sommerfeld_coefficient_mJ_per_K2_per_mol_of_atoms": 2.13, "density_g_per_cm3": 5.72, "volume_Å3_per_atom": 16.29, "magnetic_order": "none", "dimensions_of_bonding": 3, "is_polar": false, "nearest_neighbours_Å": {"Cu–Cu": 2.41, "Sc–Cu": 2.71}, "neighbours": {"Sc": "10 Cu at 2.71 to 3.32 Å and 5 Sc (1 at 3.12, 2 at 3.29 and 2 at 3.39 Å)", "Cu1": "4 Cu at 2.41 Å and 8 Sc (4 at 2.94, 2 at 3.07 and 2 at 3.32 Å) [distorted icosahedron]", "Cu2": "4 Cu (2 at 2.41 and 2 at 2.49 Å) and 6 Sc (2 at 2.71, 2 at 2.82 and 2 at 2.92 Å)"}, "lowest_mixture_of_other_formulas": [{"formula": "ScCu2", "space_group": "I4/mmm", "share_of_atoms": 0.6, "formation_energy_eV_per_atom": -0.245, "structure_is_from": "the Materials Project"}, {"formula": "ScCu", "space_group": "Pm-3m", "share_of_atoms": 0.4, "formation_energy_eV_per_atom": -0.27, "structure_is_from": "the Materials Project"}], "energy_above_that_mixture_meV_per_atom": 63}, "notes_on_the_results": {"notes": ["No lower state came from starting with parallel or opposed spins."]}, "run_times": {"relaxation_and_ground_state": ["The learned potential PET-MAD, first guess at the structure, which DFT may not use (10 atoms): 9 s on 4 vCPUs (AMD EPYC).", "r²SCAN single point, 10 runs (10 atoms): from 13 s (192 k-points, light settings) to 51 s (75 k-points, spin-polarised) on 4 vCPUs (Intel Xeon), summing to 6.5 min.", "r²SCAN single point, 6 runs (spin-polarised, light settings): from 7 s (10 atoms, 192 k-points) to 20 s (20 atoms, 96 k-points) on 16 vCPUs, summing to 80 s.", "r²SCAN relaxation (10 atoms, 256 k-points, 5 steps): 12 s on 16 vCPUs (Intel Xeon).", "r²SCAN single point with band energies (10 atoms, 320 k-points, bands at 279 k-points): 7 s on 16 vCPUs (AMD EPYC).", "Together these used 53 vCPU-minutes."]}}